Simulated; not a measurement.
{"step": "SiH3Cl* → SiH3* + Cl*", "covered_by": "Cl*, 8 in the cell, or 6.9 a nm²", "face": "NiSi(111)", "about": "Part of a network of reactions for the thermal atomic layer deposition of NiSi on itself. The slab was cut from the crystal at rev-vdW-DF2's lattice (a = 5.156, b = 3.364, c = 5.600 Å), and is 8.2 Å thick, with its lowest 57% of atoms held and Ni and Si outermost. In rev-vdW-DF2 it had the lowest surface energy, by only 1 to 3%, of 39 endings of 9 low-index faces that aren't polar, each in its smallest cell, at chemical potentials midway between those of the film's equilibria with its two neighbouring solids. In rev-vdW-DF2's tests of this slab with Cl, CO and an adatom, a finer k-mesh than the energies' moved an energy of adsorption by up to 0.01 eV (0.8%), a wider cell (where the site was the same) by 0.009 eV (0.7%), and more held layers by 0.03 eV (2.3%), where the percentages are of those energies' mean size.", "method": "Plane-wave PAW DFT in our DFT code. rev-vdW-DF2 made the structures and vibrations, from starts that learned potentials proposed, and r²SCAN+rVV10, optB88-vdW and RPBE are single points on those structures. optB88-vdW is close kin to rev-vdW-DF2, so their agreement shows little. RPBE has no dispersion, so it binds large fragments too weakly, to the slab and to each other. A star marks what is adsorbed. Energies are electronic, with no zero-point energy unless they say so. PET-MAD ran with D3 dispersion. The slab is Ni42Si48, with its lowest 51 atoms held, in a cell of 1.16 nm² by 25 Å, with a dipole correction. Its k-mesh is 2×2 shifted for structures and 3×3 shifted for energies, which are extrapolated from a Gaussian smearing of 0.2 eV. Each energy had a search for lower electronic states. rev-vdW-DF2's also tested for a magnet, and the other methods have spin only where it found one. In a bond or a structure the slab's atoms are marked (s) and the layer's (l), and z is from the slab's highest atom under the layer alone. Atoms count as bonded within 1.22 times the sum of their covalent radii plus 0.1 Å, and hollows of different stacking aren't told apart. Wavenumbers are with the slab held still, so by the reduced mass the stretch of a bond to one of its atoms is too low, by up to about half where that atom is much the lighter. The layer is held still too, so the stretch of a heavy atom's bond to one of its light atoms can be several times too low. The layer's copies are spectators, and whatever the equation names is added to them. Every structure has that same count, which stay whole on the slab but are arranged anew, and its energy is taken against the layer alone, as its own search arranged it, which needn't be the lowest way. What is added can squeeze the spectators into the rest of a small cell, which can cost more than on a wide face at this coverage. Only a metal atom that is added, bare or in a complex, may bond to spectators, and not if one of its ligands is their like. Any other bond to one counts as another species, and so as another step. Whether such a layer would form, or last at a process's temperature, isn't tested here. Each reactant and product is at its lowest found, in a cell of its own with the whole layer. But SiH3Cl* was sought by landing the free molecule, so a lower form may lie behind a barrier. A path may pass through such a form, and the values still count from the given one.", "the_layer_alone_in_rev-vdW-DF2": {"copies_by_their_bonds": {"Cl to 1 Si": 6, "Cl to 1 Ni and 1 Si": 2}}, "search": "The learned potential PET-MAD began 18 scans and 40 guesses with the bonds half made, tried tops in 64 further arrangements of the spectators, and refined the lowest. A further search put DFT's top on the clean face among the spectators. DFT tried only the lowest few paths, and a lower one may exist. Moves between sites, of the spectators too, are taken to be faster than the step.", "known_errors": ["Against 15 barriers of small molecules on Ru, Rh, Ir and NiAl, derived from measurements (three are those of functionals that match molecular beams, one of them RPBE), the mean absolute error was 0.41 eV (46% of the mean size) in rev-vdW-DF2, 0.50 (55%) in r²SCAN+rVV10, 0.35 (39%) in optB88-vdW and 0.16 (18%) in RPBE. On average rev-vdW-DF2 put the 7 from the gas 0.56 eV (77%) too low, the 5 splittings on the surface 0.29 eV (31%) too low and the 3 recombinations 0.28 eV (22%) too high. In rev-vdW-DF2, 29 differences between them of over 0.2 eV (0.87 on average) were 58% off, and 86% had the right sign. So rev-vdW-DF2 missed our pass mark (0.2 eV and 25%, with differences under 50% off and 85% right in sign). RPBE met it. Trends between faces are barely tested. No measured case had a halogen, a precursor or a large ligand, or was on Mo or a silicide.", "That check is of clean faces. Among spectators only two values were checked, water's binding among O on Ru and CO's barrier to burning among O on Rh (with 0.44 of a layer, against the measured 0.5), and the mean absolute error was 0.18 eV (20% of the mean size) in rev-vdW-DF2, 0.33 (37%) in r²SCAN+rVV10, 0.18 (21%) in optB88-vdW and 0.27 (30%) in RPBE. These are too few for a pass.", "A lower arrangement may exist. A fragment that is no step's reactant has seldom had such a start.", "Of 161 random states and tops on covered faces, a search twice as long from another seed found one lower by over 0.1 eV for 29 (18%), by 1.12 eV at most, and only a higher one for 25. It found one for 1 of the 2 that had none.", "In 14 random cases with no spin in the narrower cells, VASP's r²SCAN+rVV10 gave the saddles' heights over their two ends within 0.008 eV of this program's on average (1.0% of their mean size), and 0.04 eV at worst."], "outcome": "The top is a saddle that was converged on DFT's forces, with a negative curvature along its mode. DFT relaxations from its two sides gave the structures before and after it. Those could stop at 0.05 eV/Å, so either may be a shelf and no true minimum. It's the highest point of a path of several stages, not all of which DFT followed.", "top_above_the_reactants_eV": {"covered": {"rev-vdW-DF2": 1.5, "r²SCAN+rVV10": 1.32, "optB88-vdW": 1.78, "RPBE": 2.28, "range": "0.96 eV, 56% of their mean size (0.46 eV without RPBE)"}, "clean": {"r²SCAN+rVV10": 0.44, "optB88-vdW": 0.55, "RPBE": 0.61}}, "top_above_the_free_molecule_eV": {"covered": {"rev-vdW-DF2": 1.17, "r²SCAN+rVV10": 0.98, "optB88-vdW": 1.36, "RPBE": 2.46, "range": "1.48 eV, 99% of their mean size (0.38 eV without RPBE)", "signs": "agree"}, "clean": {"r²SCAN+rVV10": 0.08, "optB88-vdW": 0.14, "RPBE": 0.79}}, "top_above_the_products_eV": {"covered": {"rev-vdW-DF2": 1.6, "r²SCAN+rVV10": 1.62, "optB88-vdW": 1.73, "RPBE": 1.69, "range": "0.13 eV, 8% of their mean size (0.13 eV without RPBE)"}, "clean": {"r²SCAN+rVV10": 1.97, "optB88-vdW": 1.85, "RPBE": 1.88}}, "reaction_energy_eV": {"covered": {"rev-vdW-DF2": -0.1, "r²SCAN+rVV10": -0.3, "optB88-vdW": 0.05, "RPBE": 0.59, "range": "0.89 eV, 342% of their mean size (0.35 eV without RPBE)", "signs": "differ"}, "clean": {"rev-vdW-DF2": -1.33, "r²SCAN+rVV10": -1.53, "optB88-vdW": -1.3, "RPBE": -1.27}}, "rise_of_the_top_from_the_clean_face_eV": {"r²SCAN+rVV10": 0.91, "optB88-vdW": 1.22, "RPBE": 1.67, "signs": "agree"}, "rates": {"about": "By transition-state theory, at kT/h over the highest in free energy of the top and the two sides, with no tunnelling, diffusion or count of equivalent paths. Where two fragments meet, a constant is per site, and is to be multiplied by both coverages. The adsorbate's atoms vibrate harmonically on a rigid slab, with imaginary modes and those under 50 cm⁻¹ raised to that, which understates the entropy of what is loosely bound. They leave out the layer's own vibrations and the entropy of its arrangements.", "°C": [200, 300, 400], "forward": {"rev-vdW-DF2_zero_point_change_to_the_top_eV": -0.01, "rev-vdW-DF2_prefactor_over_the_top_at_300_°C_per_s": "1.7e+10", "log10_rate_constant_per_s": {"rev-vdW-DF2": [-5.6, -2.9, -1.0], "r²SCAN+rVV10": [-3.7, -1.3, 0.3], "optB88-vdW": [-8.6, -5.4, -3.1], "RPBE": [-13.9, -9.7, -6.8], "range": [10.2, 8.4, 7.1], "range_without_RPBE": [4.9, 4.1, 3.4]}}, "backward": {"rev-vdW-DF2_zero_point_change_to_the_top_eV": -0.01, "rev-vdW-DF2_prefactor_over_the_top_at_300_°C_per_s": "1.1e+12", "log10_rate_constant_per_s": {"rev-vdW-DF2": [-4.9, -1.9, 0.1], "r²SCAN+rVV10": [-5.1, -2.1, -0.1], "optB88-vdW": [-6.3, -3.1, -0.9], "RPBE": [-5.8, -2.7, -0.5], "range": [1.4, 1.2, 1.0], "range_without_RPBE": [1.4, 1.2, 1.0]}}, "from_the_gas": {"about": "Of an ideal gas that is trapped at every collision, and then either leaves or takes this step, on 15 sites a nm². It assumes a free way to where the path begins, which may be a ready hole in the layer, so the real chance may be orders of magnitude lower.", "collisions_per_site_and_s_at_10_Pa": [9900.0, 9000.0, 8300.0], "log10_chance_per_collision_if_the_way_in_is_free": {"rev-vdW-DF2": [-17.7, -15.4, -13.8], "r²SCAN+rVV10": [-15.8, -13.8, -12.4], "optB88-vdW": [-19.7, -17.1, -15.2], "RPBE": [-31.4, -26.7, -23.4], "range": [15.6, 12.9, 11.0], "range_without_RPBE": [3.9, 3.3, 2.8]}}}, "in_rev-vdW-DF2": {"apart": {"SiH3Cl*": "it lies clear of the slab", "Cl*": "Cl to 1 Si", "SiH3*": "Si to 1 Ni and 1 Si; H to 1 Ni"}, "along_the_path": {"before": {"eV_against_the_top_on_the_structures_mesh": -0.79, "parting_Si1–Cl5_Å": 2.06, "bonded": "Si to 2 Ni; H to 1 Ni (×2)"}, "top": {"eV_against_the_top_on_the_structures_mesh": 0.0, "parting_Si1–Cl5_Å": 2.51, "bonded": "Si to 2 Ni and 1 Si; H to 1 Ni (×2); Cl to 1 Si"}, "after": {"eV_against_the_top_on_the_structures_mesh": -0.15, "parting_Si1–Cl5_Å": 3.2, "bonded": "Si to 2 Ni and 1 Si; H to 1 Ni (×2); Cl to 1 Si"}}, "at_the_top": {"bonds_to_the_slab_Å": {"Si1–Ni(s)": [2.25, 2.41], "Si1–Si(s)": [2.43], "H2–Ni(s)": [1.57], "H3–Ni(s)": [1.61], "Cl5–Si(s)": [2.31]}, "own_bonds_Å": {"Si1–H2": 1.67, "Si1–H3": 1.63, "Si1–H4": 1.48, "Si1–Cl5": 2.51}, "bader_charge_e": -0.17, "bader_charges_e": {"Si1": 1.95, "H2": -0.42, "H3": -0.49, "H4": -0.57, "Cl5": -0.64}, "work_function_eV": {"the_layer_alone": 5.57, "with_it": 5.4}, "wavenumbers_cm-1": "125i 122 166 218 241 322 547 557 601 731 1183 1343 1493 1665 2206", "to_the_nearest_spectators_Å": ["H2–Cl(l) 2.63", "Cl5–Cl(l) 2.97", "Si1–Cl(l) 3.28"], "structure_Å": "Si1 0.00 0.00 1.31; H2 -0.31 1.64 1.25; H3 -0.54 -1.51 1.01; H4 0.64 -0.08 2.64; Cl5 -2.31 0.39 2.19; Ni(s) -1.00 -1.22 -0.51; Si(s) 1.50 0.37 -0.56; Ni(s) -0.48 1.49 -0.31; Si(s) -2.61 0.60 -0.09; Cl(l) -1.40 3.89 2.05; Cl(l) -5.24 -0.10 2.05; Cl(l) 2.21 -2.40 1.61"}}, "notes": ["The two faces' tops are bound in unlike ways, so their difference includes a change of path.", "In RPBE the reactant lies above the free molecule at this structure, so barriers and rates from that state mean little there."], "notes_on_the_results": {"doubts": ["The top, with the layer, moves an atom of the slab by about 1.11 Å, so it doesn't simply lie on the face as that was cut."]}, "run_times": ["a search for a fragment's layers with the learned potential PET-MAD (106 atoms): 2,197 s on 16 vCPUs (AMD EPYC).", "anneals by molecular dynamics, and relaxations with a learned potential, and not DFT (98 atoms): 112 s on one shared H100.", "relaxations with a learned potential, and not DFT (98 atoms): 1 s on one shared H100.", "rev-vdW-DF2 relaxation of a slab in our DFT code, 5 runs (98 atoms): 70 to 146 s each on 16 vCPUs (AMD EPYC, Intel Xeon).", "rev-vdW-DF2 single point on a slab in our DFT code, with a search for lower electronic states, 3 runs (98 to 103 atoms): 60 to 612 s each on 16 vCPUs (AMD EPYC, Intel Xeon).", "a search for a fragment's poses with the learned potential PET-MAD (95 atoms): 294 s on 16 vCPUs (AMD EPYC).", "a search for a step's saddles with the learned potential PET-MAD, 3 runs (95 to 103 atoms): 1,204 to 3,992 s each on 16 vCPUs (AMD EPYC, Intel Xeon).", "a search for a fragment's poses among spectators with the learned potential PET-MAD (103 atoms): 508 s on 16 vCPUs (Intel Xeon).", "rev-vdW-DF2 search for a saddle and its ends in our DFT code, with the learned potential PET-MAD choosing the steps, 2 runs (103 atoms): 382 to 842 s each on 16 vCPUs (AMD EPYC, Intel Xeon).", "r²SCAN+rVV10 single point on a slab in our DFT code, with a search for lower electronic states, 2 runs (98 to 103 atoms): 278 to 558 s each on 16 vCPUs (AMD EPYC, Intel Xeon).", "optB88-vdW single point on a slab in our DFT code, with a search for lower electronic states, 2 runs (98 to 103 atoms): 75 to 86 s each on 16 vCPUs (AMD EPYC).", "RPBE single point on a slab in our DFT code, with a search for lower electronic states, 2 runs (98 to 103 atoms): 53 to 80 s each on 16 vCPUs (AMD EPYC).", "rev-vdW-DF2 force constants of an adsorbate by finite differences in our DFT code (103 atoms): 1,318 s on 16 vCPUs (Intel Xeon)."]}